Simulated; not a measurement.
{"formula": "TaSbF10", "space_group": "P-1", "property": "lattice thermal conductivity", "of": {"temperature_K": 600}, "method": {"name": "the phonons' Boltzmann equation with three-phonon, four-phonon and isotope scattering, and wave-like tunnelling between branches, on forces from r²SCAN+rVV10", "program": "The DFT code, phono3py 4.13 and FourPhonon 1.3, with our own scripts for the force constants", "known_error": "In our tests near 300 K, some in PBEsol, crystals that were too anharmonic for this method or had imaginary modes came out at 0.3 to 4 times the measured value."}, "notes": ["The crystal is taken as perfectly ordered, and any mixing of its elements on one kind of site, as in a solid solution, would usually lower the conductivity, and greatly if their masses differ widely.", "An element's sites are numbered in the order in which the structure lists them.", "Wavevectors q are in the reciprocal axes of the conventional cell.", "The values leave out spin–orbit coupling.", "The remaining notes are on the crystal's structure and ground state.", "The gap of a halide in r²SCAN+rVV10 is typically 25 to 35% too narrow, by our tests."], "caution": "Some of these results are doubtful; see the notes after them.", "structure": {"cell": {"a": 5.563, "b": 7.283, "c": 9.018, "alpha": 86.27, "beta": 72.08, "gamma": 79.37}, "sites": [["Ta", "2i", 0.1703, 0.3708, 0.2168], ["Sb", "2i", 0.4792, 0.2258, 0.6756], ["F", "2i", 0.0158, 0.7821, 0.8334], ["F", "2i", 0.0785, 0.3318, 0.4304], ["F", "2i", 0.2181, 0.5311, 0.0445], ["F", "2i", 0.1726, 0.4281, 0.7135], ["F", "2i", 0.2182, 0.9443, 0.3483], ["F", "2i", 0.283, 0.0619, 0.6421], ["F", "2i", 0.3485, 0.5751, 0.2842], ["F", "2i", 0.3743, 0.1916, 0.8914], ["F", "2i", 0.4326, 0.6917, 0.5305], ["F", "2i", 0.4838, 0.2207, 0.166]], "relaxed_in": "r²SCAN+rVV10", "starting_structure": "a guess, made by putting other elements into another crystal's structure, and relaxing or resizing it with learned potentials"}, "values": {"conductivity_W_per_m_K": null}, "ground_state": {"method": "r²SCAN+rVV10", "program": "dft", "energy_above_hull_meV_per_atom": 2, "magnetic_order": "none"}, "notes_on_the_results": {"notes": ["The conductivity isn't settled, since at 600 K the calculated widths of its phonons are on average 22.9% of their frequencies, counting none as over 100%, and we trust this perturbation theory only up to 8%. Without four-phonon scattering, whose calculated rates are unsure once they are so high, the mean width would be 9.0%. The fitted force constants give no imaginary phonon.", "Much of the heat would pass by tunnelling between modes, which this method overestimates in a crystal of weakly bound layers, chains or molecules. The solution itself came to 0.66 W/(m K), as a mean over directions. That and the figures below may be far off, and count as no values. In our tests, crystals that were too anharmonic mostly came out at 0.4 to 0.9 times their measured conductivities, but CuI at 4 times. The force constants were fitted to the forces in 142 randomly displaced supercells, with Born charges found by perturbation theory with r²SCAN.", "By direction, the solution came to 0.77 W/(m K) along a, 0.60 along b and 0.63 along c, and its principal values are 0.58, 0.62 and 0.77. The lowest lies 35° from the normal to a and c. The lowest isn't settled, since much of it is tunnelling between modes, which this method overestimates across weakly bound layers or chains. The middle principal value, 0.62, may be too high, since 87% of it is tunnelling between modes, which this method overestimates across weakly bound chains or molecules.", "The heat capacity is 2.72 MJ/(m³ K). In displacements as large as classical thermal motion's, the cubic forces are 24% of the harmonic ones. The strongest bonds set that figure, which says little of a loosely held atom. Over all the modes, most of which carry little heat, the phonons' widths are on average 22.9% of their frequencies, and would be 9.0% without four-phonon scattering. Four-phonon collisions make 48% of the scattering of those that carry the heat.", "Half of the heat is carried by phonons below 33 cm⁻¹, and nine tenths below 305, in a spectrum that reaches 769 and whose widest gap runs from 319 to 477. Half is carried by free paths of over 1.2 nm, in modes that hold 1.2% of the heat capacity. Half is carried by phonons that are faster than 1.4 km/s, and half by those that live longer than 0.75 ps. These medians follow whichever modes still carry the heat, so more scattering can raise them.", "By frequency, in steps of 100 cm⁻¹ from zero, the shares of the heat are 74, 7, 9, 0, 2 and 3%, with 5% above 600. By branch, counted from the lowest at each wavevector, the first 6 carry 15, 26, 21, 3, 3 and 2%, and the other 66 together 31%.", "These are the 8 modes with the largest shares of the heat on this mesh of 245 wavevectors, each with its number of equivalent wavevectors, its frequency, speed and lifetime, and their joint share: branch 3 at q = (1/7, 0, 0), ×2, 28 cm⁻¹, 2.9 km/s, 2.2 ps, 2.9%; branch 3 at q = (0, 1/7, 0), ×2, 18 cm⁻¹, 2.5 km/s, 3.4 ps, 2.6%; branch 3 at q = (1/7, 0, 1/5), ×2, 30 cm⁻¹, 2.8 km/s, 1.8 ps, 2.3%; branch 3 at q = (1/7, 1/7, 0), ×2, 28 cm⁻¹, 2.7 km/s, 1.7 ps, 1.8%; branch 2 at q = (1/7, 0, 0), ×2, 15 cm⁻¹, 1.7 km/s, 3.3 ps, 1.6%; branch 3 at q = (1/7, 1/7, 1/5), ×2, 30 cm⁻¹, 2.6 km/s, 1.6 ps, 1.6%; branch 2 at q = (0, 1/7, 0), ×2, 9 cm⁻¹, 1.4 km/s, 6.4 ps, 1.5%; branch 2 at q = (1/7, 1/7, 0), ×2, 17 cm⁻¹, 1.7 km/s, 3.6 ps, 1.4%. The modes nearest Γ also stand for the longer waves that the mesh misses, so their shares, and those of the lowest frequencies, depend on the mesh. The four-phonon rates are sampled at random, so the lifetime and share of a mode that is scattered mostly that way can be far off.", "It would be 31% higher without four-phonon scattering, the same with one isotope of each element, and the same by relaxation times, which treat every collision as resisting the flow. Tunnelling between modes gives 81% of it, or 0.53 W/(m K), which is left out of the shares of the heat above. Our own correction for the longest sound waves, which phono3py's mesh samples poorly, gives 3% of the conductivity. In grains of 100 nm, whose walls scatter every phonon, it is 0.65 W/(m K), or 98% as much. That includes 0.53 W/(m K) of tunnelling, which was calculated again with the walls' scattering added to the modes' widths. Of the heat in those grains, tunnelling aside, half is carried below 33 cm⁻¹ and nine tenths below 315, and the lowest three branches carry 61%. Tunnelling isn't calculated again for the mean values without four-phonon scattering and with one isotope of each element, but is held at 0.53 W/(m K).", "By the fitted force constants, the lowest optical mode at Γ is 38 cm⁻¹, with 73% of its kinetic energy on F (17% on F8 and 13% on F7), 14% on Ta and 13% on Sb; and the lowest mode of the waves that double the cell, at q = (0, 1/2, 1/2), is 15 cm⁻¹, with 56% of its kinetic energy on F (13% on F7 and 10% on F4), 23% on Ta and 21% on Sb. Under 40 cm⁻¹ the fit can be off by tens of cm⁻¹, and can hide a weak instability. A mode can be low because its atoms are heavy, so these shares needn't show which atom is held most loosely.", "At 600 K its phonons are strongly damped. Heat then also shifts their frequencies, which is left out, and can change the value by a third or more.", "A separate calculation of its harmonic spectrum, by frozen waves, found no imaginary mode at its own wavevectors.", "The remaining notes are on the crystal's structure and ground state.", "The crystal's relaxation moved far from the starting structure."]}, "run_times": {"this_property": ["Drawing of randomly displaced supercells: 6 s on 4 vCPUs (AMD EPYC).", "r²SCAN+rVV10 single point, 144 runs: from 5 s (96 atoms, 2 k-points) to 36 s (120 atoms, 6 k-points) on 16 vCPUs (AMD EPYC), summing to 35 min.", "r²SCAN+rVV10 single point, 2 runs (72 atoms, 2 k-points): 19 s each on 4 vCPUs (AMD EPYC).", "r²SCAN DFPT permittivity and Born charges with their ground state (24 atoms, 32 k-points, further k-points of its own for the field's response): 20 s on 16 vCPUs (AMD EPYC).", "phono3py and FourPhonon, phonon Boltzmann transport with three-phonon scattering and randomly sampled four-phonon processes, after a fit of force constants to given forces (24 atoms, 245 three-phonon q-points): 16 min on 16 vCPUs (AMD EPYC).", "Together these used 14 vCPU-hours."]}}